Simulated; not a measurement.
{"formula": "Sr5Mg2", "space_group": "C2/c", "property": "magnetic ground state among collinear orders", "method": {"name": "r²SCAN", "program": "dft", "known_error": "On metals with no moment on V to Ni or in an f shell in our tests, it told rightly whether a magnet has a net moment or is an antiferromagnet in 4 of 7, gave moments to 7 of 18 that have no magnetic order, and made weak magnets' moments several times too large. Its competing phases and elements may have used any of our builds. Put on one zero, their energies agreed within 0.13 meV per atom in nine of ten, but about one magnetic run in fifty ended in another state."}, "notes": ["The moments are spins alone, and a site's is that within a sphere whose radius is about 0.4 of its atom's shortest bond.", "A label such as Sr1 counts that element's sites, in the structure's order."], "caution": "Some of these results are doubtful; see the notes after them.", "structure": {"cell": {"a": 18.586, "b": 7.104, "c": 10.101, "beta": 98.58}, "sites": [["Sr", "4e", 0, 0.167, 0.25], ["Sr", "8f", 0.0983, 0.3406, 0.9271], ["Sr", "8f", 0.2209, 0.1175, 0.3219], ["Mg", "8f", 0.0984, 0.174, 0.58]], "relaxed_in": "r²SCAN", "starting_structure": "a calculated one from the Alexandria database"}, "values": {"magnetic_order": "antiferromagnetic", "kind_of_order_is_decided_in_this_method": true, "net_moment_μB_per_formula_unit": 0.0}, "ground_state": {"method": "r²SCAN", "program": "dft", "energy_above_hull_meV_per_atom": 64}, "notes_on_the_results": {"notes": ["By their coarse meshes of k-points, the list's energies can be several meV off.", "Spins are parallel out to 3.56 Å, and opposed in all of the Mg–Sr1 pairs at 3.62 Å and in all of the Mg–Mg pairs at 4.51 Å. The spins form alternating (001) layers, 1.7 Å apart. Only some starts reach its moments, and DFT often gives such a metal moments that the real one lacks, so this one's may not be real.", "This is the lowest state found from seven collinear starts. The list's distances and energies, per magnetic atom, are from rougher runs with fewer k-points, on the structure relaxed from parallel spins. With the two compared states relaxed and with the full k-points, this state lies 5.5 meV per magnetic atom below the state with weak moments. The atoms that count as magnetic here are 1/5 of the Sr and all of the Mg."]}}